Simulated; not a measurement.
{"formula": "Cu2MnSnTe2S2", "space_group": "C2", "property": "Mössbauer parameters", "of": {"nucleus": "119Sn"}, "method": {"name": "r²SCAN", "program": "dft", "known_error": "In our tests its isomer shifts missed 27 measured ones by 0.12 mm/s on average, and its splittings were typically a quarter off, and too large for tin(II)."}, "notes": ["The parameters are for atoms at rest. Velocities are for the γ ray of 23.87 keV. The splitting has the sign of eQVzz, for the excited level's tabulated quadrupole moment Q of −132 mb (Stone, IAEA, INDC(NDS)-0833, 2021).", "The hyperfine field rests on the calculated magnetic order, leaves out its orbital and dipolar parts, and isn't given as a value. At Sb in Pd₂MnSb it was 15% too large (Phys. Rev. C 13, OSTI 7362589).", "The isomer shift is against CaSnO₃ or SnO₂, from the density at the nucleus by a straight line that is fitted to the measured shifts of 27 sites. How well it ranks similar crystals hasn't been tested.", "Spin–orbit coupling is left out, which can move the gradients at and beside Sn and Te. In our tests it moved some heavy elements' by next to nothing, and Bi's in Bi₂Se₃ by over half.", "The gradients are those of the magnetic state, whose order, uneven filling of the orbitals or slight distortion can give a site a gradient or an asymmetry that the structure's symmetry forbids.", "The remaining notes are on the crystal's structure and ground state.", "r²SCAN can choose the wrong magnetic order, or give one to a crystal that really has none."], "caution": "The crystal's structure or ground state is in some doubt; see the notes after the results.", "values": {"sites": {"Sn": {"isomer_shift_mm_per_s": 1.95, "quadrupole_splitting_mm_per_s": 0.4, "Vzz_1e21_V_per_m2": -4.58, "asymmetry": 0.52, "Vzz_axis": "at 89° to its shortest bond (to S)", "contact_hyperfine_field_T": null}}}, "structure": {"cell": {"a": 12.873, "b": 5.808, "c": 5.839, "beta": 116.17}, "sites": [["Cu", "4c", 0.2499, 0, 0.3007], ["Mn", "2a", 0, 0.4508, 0], ["Sn", "2b", 0, 0.0262, 0.5], ["Te", "4c", 0.1405, 0.7433, 0.8964], ["S", "4c", 0.1335, 0.2531, 0.3818]], "relaxed_in": "r²SCAN", "starting_structure": "a calculated one from the Open Quantum Materials Database"}, "ground_state": {"method": "r²SCAN", "program": "dft", "energy_above_hull_meV_per_atom": 72, "magnetic_order": "antiferromagnetic"}, "notes_on_the_results": {"notes": ["At Sn the calculation gives a contact hyperfine field of zero.", "By Löwdin's projections, Sn's valence shell holds 1.37 s and 2.09 p electrons, of which the p orbital along the axis of Vzz holds 0.76 electrons, and the two across it 0.67 each on average. These counts move charge from anions to cations, so they compare only between sites with like neighbours, and to about 0.03 electron. In our tests an imbalance of under 0.2 electron followed the gradient poorly. In a few test crystals an s electron was worth about +3.6 mm/s of shift, and a p electron −0.4.", "The remaining notes are on the crystal's structure and ground state.", "Without a U, the gap in r²SCAN of a compound with moments on an open d shell can be several times too narrow."]}, "run_times": {"this_property": ["r²SCAN single point with electric field gradients (16 atoms, 240 k-points, spin-polarised): 62 s on 16 vCPUs (AMD EPYC).", "r²SCAN single point (16 atoms, 240 k-points, spin-polarised): 1.7 min on 16 vCPUs (AMD EPYC).", "Together these used 44 vCPU-minutes."]}}